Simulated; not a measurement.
{"formula": "Mg2Rh12As7", "space_group": "P-6", "property": "plasma frequency and Fermi velocity", "method": {"name": "r²SCAN", "program": "The DFT code and BoltzTraP2 26.3.1", "known_error": "In our tests on 28 metals, its plasma frequencies missed the measured ones by 13% in the median and were mostly too high, most of all in the magnets Fe and FeSn, at 1.7 and 2.6 times the measured."}, "notes": ["BoltzTraP2 interpolated the bands from 234 irreducible k-points. The sums over the Fermi surface are at 300 K, without spin–orbit coupling. The plasma frequency is Drude's, unscreened. All electrons are taken to have one mean free path λ, which isn't calculated. Correlations that make electrons heavier are left out."], "values": {"plasma_frequency_eV": 2.03, "rms_fermi_velocity_1e5_m_per_s": 2.14, "resistivity_times_mean_free_path_1e-16_ohm_m2": 29.7, "lowest_plasma_frequency_eV": 1.55, "highest_plasma_frequency_eV": 2.74, "resistivity_times_mean_free_path_along_best_axis_1e-16_ohm_m2": 16.6, "resistivity_times_mean_free_path_along_worst_axis_1e-16_ohm_m2": 48.8}, "structure": {"cell": {"a": 9.991, "c": 3.714}, "sites": [["Mg", "1a", 0, 0, 0], ["Mg", "1d", "1/3", "2/3", 0.5], ["Rh", "3j", 0.123, 0.4106, 0], ["Rh", "3j", 0.3962, 0.2131, 0], ["Rh", "3k", 0.0456, 0.7865, 0.5], ["Rh", "3k", 0.5266, 0.0815, 0.5], ["As", "1e", "2/3", "1/3", 0], ["As", "3j", 0.0707, 0.6214, 0], ["As", "3k", 0.2609, 0.04, 0.5]], "relaxed_in": "r²SCAN", "starting_structure": "a calculated one from the Alexandria database"}, "ground_state": {"method": "r²SCAN", "program": "dft", "energy_above_hull_meV_per_atom": 42, "magnetic_order": "none"}, "notes_on_the_results": {"notes": ["The plasma frequency is 1.55 eV in the ab plane and 2.74 along c, with a root mean square of 2.03. On their own k-mesh, these sums have 0.52 states per eV and atom at the Fermi level.", "The resistivity times λ is 48.8 × 10⁻¹⁶ Ω m² in the ab plane and 16.6 along c, with a harmonic mean of 29.7."]}, "run_times": {"this_property": ["r²SCAN single point with band energies, 5 runs (21 atoms, 176 k-points): from 35 s (bands at 35 k-points) to 3.2 min (bands at 320 k-points) on 16 vCPUs (Intel Xeon), summing to 8.6 min.", "BoltzTraP2, band interpolation and Boltzmann transport, 3 runs (21 atoms, 7 bands): from 3 s (90 irreducible k-points) to 4 s (35 irreducible k-points) on 4 vCPUs (AMD EPYC), summing to 10 s.", "Together these used 2.3 vCPU-hours."]}}